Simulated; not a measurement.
{"formula": "Ca2Pd3CuAl4", "space_group": "P-4m2", "property": "relaxed structure and formation energy", "method": {"name": "r²SCAN", "program": "dft", "known_error": "On alloys and other crystals with few anions or none in our tests, it missed measured formation enthalpies by 0.05 eV per atom and volumes by 1.5% on average. Its competing phases and elements may have used any of our builds. Put on one zero, their energies agreed within 0.13 meV per atom in nine of ten, but about one magnetic run in fifty ended in another state."}, "notes": ["A learned potential took the relaxation's first steps, and DFT finished it. No distortion of lower symmetry was looked for, except any that an order of spins or orbitals brings, so the crystal may be unstable against one.", "The hull is built from a list of measured and predicted phases of these elements, in the same method. Most of those were relaxed by a learned potential and then loosely by DFT, which in a few left the potential's cell as it was.", "In our tests the cohesive energies of 22 transition metals missed by 0.4 eV per atom on average, and a compound carries its elements' errors in proportion.", "The states at the Fermi level are averaged over about 0.1 eV.", "A label such as Pd1 counts that element's sites, in the structure's order.", "Our list of phases has no other structure of this formula, so none was compared."], "structure": {"cell": {"a": 4.331, "c": 9.969}, "sites": [["Ca", "2g", 0, 0.5, 0.2417], ["Pd", "1a", 0, 0, 0], ["Pd", "2g", 0, 0.5, 0.6325], ["Cu", "1b", 0.5, 0.5, 0], ["Al", "1c", 0.5, 0.5, 0.5], ["Al", "1d", 0, 0, 0.5], ["Al", "2g", 0, 0.5, 0.8817]], "relaxed_in": "r²SCAN", "before_relaxation": {"source": "a calculated one from the Alexandria database", "space_group": "P-4m2", "cell": {"a": 4.373, "c": 10.008}, "sites": [["Ca", "2g", 0, 0.5, 0.2413], ["Pd", "1a", 0, 0, 0], ["Pd", "2g", 0, 0.5, 0.6316], ["Cu", "1b", 0.5, 0.5, 0], ["Al", "1c", 0.5, 0.5, 0.5], ["Al", "1d", 0, 0, 0.5], ["Al", "2g", 0, 0.5, 0.8811]]}}, "values": {"formation_energy_eV_per_atom": -0.668, "energy_above_hull_meV_per_atom": 52, "cohesive_energy_eV_per_atom": 4.14, "band_gap_eV": 0.0, "states_at_fermi_level_per_eV_per_atom": 0.46, "unenhanced_sommerfeld_coefficient_mJ_per_K2_per_mol_of_atoms": 1.09, "density_g_per_cm3": 5.07, "volume_Å3_per_atom": 18.7, "magnetic_order": "none", "dimensions_of_bonding": 3, "is_polar": false, "nearest_neighbours_Å": {"Cu–Al": 2.47, "Pd–Al": 2.47, "Ca–Pd": 3.24}, "neighbours": {"Ca": "6 Pd (2 at 3.24 and 4 at 3.31 Å), 2 Cu at 3.24 Å and 8 Al (4 at 3.30 and 4 at 3.36 Å)", "Pd1": "4 Al at 2.47 Å, 4 Cu at 3.06 Å and 4 Ca at 3.24 Å", "Pd2": "5 Al (1 at 2.48 and 4 at 2.54 Å) and 4 Ca at 3.31 Å", "Cu": "4 Al at 2.47 Å, 4 Pd at 3.06 Å and 4 Ca at 3.24 Å [distorted cuboctahedron]", "Al1 and Al2": "4 Pd at 2.54 Å, 4 Al at 3.06 Å and 4 Ca at 3.36 Å [distorted cuboctahedron]", "Al3": "3 Pd (2 at 2.47 and 1 at 2.48 Å), 2 Cu at 2.47 Å and 4 Ca at 3.30 Å"}, "lowest_mixture_of_other_formulas": [{"formula": "CaPd2Al3", "space_group": "P6/mmm", "share_of_atoms": 0.717, "formation_energy_eV_per_atom": -0.808}, {"formula": "Ca2Pd2Al", "space_group": "C2/c", "share_of_atoms": 0.152, "formation_energy_eV_per_atom": -0.787, "structure_is_from": "the Materials Project"}, {"formula": "CaCu5", "space_group": "P6/mmm", "share_of_atoms": 0.104, "formation_energy_eV_per_atom": -0.115, "structure_is_from": "the Materials Project"}, {"formula": "CaCu6Al5", "space_group": "Fddd", "share_of_atoms": 0.026, "formation_energy_eV_per_atom": -0.342, "structure_is_by_analogy": true}], "energy_above_that_mixture_meV_per_atom": 52}, "notes_on_the_results": {"notes": ["The formation energy is relative to fcc Ca, fcc Pd (ferromagnetic in r²SCAN, unlike the real metal; the moments lower that metal by about 10 meV per Pd atom), fcc Cu and fcc Al.", "No lower state came from starting with parallel or opposed spins."]}, "run_times": {"relaxation_and_ground_state": ["The learned potential PET-MAD, first guess at the structure, which DFT may not use (10 atoms): 15 s on 4 vCPUs (AMD EPYC).", "r²SCAN single point, 9 runs (10 atoms): from 14 s (192 k-points, light settings) to 39 s (192 k-points, spin-polarised, light settings) on 4 vCPUs, summing to 3.8 min.", "r²SCAN single point, 3 runs (20 atoms, spin-polarised, light settings): from 13 s to 19 s (both of those: 98 k-points) on 16 vCPUs (AMD EPYC), summing to 50 s.", "r²SCAN relaxation (10 atoms, 196 k-points, 5 steps): 26 s on 4 vCPUs (AMD EPYC).", "r²SCAN single point with band energies (10 atoms, 256 k-points, bands at 126 k-points): 15 s on 16 vCPUs (AMD EPYC).", "Together these used 35 vCPU-minutes."]}}